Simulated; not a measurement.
{"material": "Hf₂Au on Si(110)", "family": "metallic compounds on silicon and germanium", "design": {"semiconductor": "Si", "face": "(110)", "contact": "Hf2Au"}, "name": "Hf₂Au on Si(110)", "semiconductor": "Si", "semiconductor_face": "(110)", "contact": "Hf2Au", "contact_structure": "relaxed from COD 1510176", "contact_space_group": "I4/mmm", "spin": "none, so any magnetic order is left out", "terminating_element": null, "segregated_element": null, "method": "Periodic cells of alternating semiconductor and contact, each with two interfaces and its own orientation of the contact, which takes the strain. The learned potential PET-MAD chose each cell's endings and arrangement. Our DFT code then relaxed all but the semiconductor's middle in r²SCAN (PAW, 480 eV). A barrier joins r²SCAN's Fermi level to the bulk's HSE06 band edges through the electrostatic potential in that middle, with spin–orbit coupling in the valence edge. It and the interface energy are means of the cell's two interfaces. The interface energy is against the bulk semiconductor and the strained contact, whose strain energy is the learned potential's, at the chemical potentials given, which are in the middle of any range that is left free, and against the pure element for any added atoms. That with no reservoir has each cell at the potentials that favour it least, of those that the two crystals allow. A relaxation has settled once its forces are under 0.12 eV/Å and the next step promises under 0.03 eV, or once they are under 0.35 eV/Å and two steps have gained under 0.03 eV.", "check_against_measurements": {"summary": "This method failed its comparison with measurements on such contacts. Against published barriers of 12 compound contacts on Si and Ge, half of them sputtered nitrides and most with one reading, it was 0.30 eV off (root mean square). The difference between two contacts was 0.36 eV off, which is worse than the 0.26 eV of predicting none, and had the right sign in only 7 of 18 pairs that differ by 0.2 eV or more. Three of the nitrides, including the worst miss, had an amorphous layer at the interface, which the calculation lacks, but it fails without them too. SiGe and interface energies are unchecked. So these values are this method's, and aren't known to be a real contact's.", "properties": {}}, "notes": ["every interface is clean and at 0 K; the search lets the outer 3 to 4 Å of each crystal mix, which for a reactive metal can take up most or all of the contact, as that may be only 11 Å thick", "the search is short and can miss the lowest arrangement, and the barriers have no image lowering or band bending", "the k-mesh is shifted to leave out the zone's centre, so states at a band's very edge aren't sampled; a negative barrier means that the Fermi level lies in the band, and its size is rough", "VASP supplied the band edges' small steps from the k-mesh to the true extrema, and the spin–orbit shift"], "caution": "Some of these results are doubtful; see the notes after them.", "electron_barrier_eV": 0.33, "hole_barrier_eV": 0.79, "hse06_band_gap_eV": 1.12, "interface_energy_J_per_m2": 0.58, "interface_energy_with_no_reservoir_J_per_m2": 0.66, "values_are": "means over the cells", "cells_without_a_result": 0, "barrier_standard_error_eV": 0.13, "barrier_standard_error_is": "from the difference between a cell's two interfaces", "chemical_potentials_against_the_elements_eV": {"Si": 0.0, "Hf": -0.35, "Au": -0.69}, "cells": [{"contact_face": "(001)", "contact_strains_percent": [3.2, -2.7], "area_angstrom2": 62.8, "formula": "Au18Hf38Si80", "electron_barrier_eV": 0.21, "hole_barrier_eV": 0.91, "interface_energy_J_per_m2": 0.64, "rough_electron_barriers_at_the_semiconductors_upper_and_lower_faces_from_the_field_in_its_middle_eV": [0.44, -0.03], "depth_of_the_deepest_atom_whose_bonding_differs_from_the_bulks_angstrom": 6.0, "k_mesh": [4, 4, 1], "largest_force_eV_per_angstrom": 0.06, "relaxation_settled": true, "thickest_mixed_layer_angstrom": 2.3, "contact_atoms": 56, "contact_atoms_over_3.6_angstrom_from_the_semiconductors": 38, "structure_from_the_learned_potential": {"lattice_angstrom": [[3.846, 5.44, 0.0], [-7.693, 5.44, 0.0], [-1.213, -1.115, 42.625]], "species": ["Au", "Au", "Au", "Au", "Au", "Au", "Hf", "Hf", "Hf", "Hf", "Hf", "Hf", "Si", "Si", "Si", "Si", "Si", "Si", "Si", "Si", "Hf", "Si", "Si", "Si", "Si", "Si", "Si", "Si", "Si", "Si", "Si", "Si", "Si", "Si", "Si", "Si", "Si", "Si", "Si", "Si", "Si", "Si", "Si", "Si", "Si", "Si", "Si", "Si", "Si", "Si", "Si", "Si", "Si", "Si", "Si", "Si", "Si", "Si", "Si", "Si", "Si", "Si", "Si", "Si", "Si", "Si", "Si", "Si", "Si", "Si", "Si", "Si", "Si", "Si", "Si", "Si", "Si", "Si", "Si", "Si", "Si", "Si", "Si", "Si", "Si", "Si", "Si", "Si", "Si", "Hf", "Si", "Si", "Si", "Si", "Hf", "Hf", "Hf", "Hf", "Hf", "Hf", "Au", "Au", "Au", "Au", "Au", "Au", "Hf", "Hf", "Hf", "Hf", "Hf", "Hf", "Hf", "Hf", "Hf", "Hf", "Hf", "Hf", "Au", "Au", "Au", "Au", "Au", "Au", "Hf", "Hf", "Hf", "Hf", "Hf", "Hf", "Hf", "Hf", "Hf", "Hf", "Hf", "Hf"], "cartesian_positions_angstrom": [[0.864, 5.642, -13.842], [-6.183, 6.283, -13.85], [-1.638, 7.291, -13.799], [-3.825, 4.41, -13.804], [-1.219, 2.702, -13.67], [-4.32, 9.179, -13.653], [-1.846, 5.004, -11.99], [1.181, 3.884, -11.741], [-4.367, 6.902, -11.587], [-2.038, 9.254, -11.872], [0.496, 7.429, -11.516], [3.638, 6.355, -11.674], [-1.161, 2.96, -10.164], [-4.21, 9.406, -10.193], [-3.804, 4.496, -10.19], [-0.281, 5.232, -9.941], [-1.887, 7.097, -10.122], [-6.327, 7.639, -9.703], [-6.01, 5.393, -9.816], [1.973, 5.922, -9.699], [0.113, 6.771, -7.951], [-3.849, 4.138, -7.832], [-1.765, 2.932, -7.782], [-5.838, 8.19, -7.505], [0.077, 4.204, -7.398], [-3.911, 9.47, -7.809], [-2.028, 8.143, -7.798], [-1.97, 6.837, -5.789], [-5.782, 6.724, -5.728], [-1.832, 1.425, -5.808], [-3.847, 5.403, -5.826], [-0.003, -0.05, -5.838], [0.023, 5.608, -5.56], [-3.846, 4.08, -3.846], [-3.846, 9.519, -3.846], [0.0, 4.08, -3.846], [-1.923, 8.159, -3.846], [1.923, 2.72, -3.846], [-1.923, 2.72, -3.846], [-1.923, 6.8, -1.923], [-5.77, 6.8, -1.923], [-1.923, 1.36, -1.923], [-3.846, 5.44, -1.923], [0.0, 0.0, -1.923], [0.0, 5.44, -1.923], [-3.846, 4.08, 0.0], [-3.846, 9.519, 0.0], [0.0, 4.08, 0.0], [-1.923, 8.159, 0.0], [1.923, 2.72, 0.0], [-1.923, 2.72, 0.0], [-1.923, 6.8, 1.923], [-5.77, 6.8, 1.923], [-1.923, 1.36, 1.923], [-3.846, 5.44, 1.923], [0.0, 0.0, 1.923], [0.0, 5.44, 1.923], [-3.846, 4.08, 3.846], [-3.846, 9.519, 3.846], [0.0, 4.08, 3.846], [-1.923, 8.159, 3.846], [1.923, 2.72, 3.846], [-1.923, 2.72, 3.846], [-1.929, 6.79, 5.747], [-5.767, 6.809, 5.784], [-1.93, 1.351, 5.78], [-3.851, 5.441, 5.75], [0.001, 0.005, 5.783], [-0.009, 5.427, 5.782], [-3.85, 4.055, 7.642], [-1.938, 8.17, 7.642], [-0.018, 4.05, 7.705], [1.93, 2.741, 7.714], [-3.843, 9.552, 7.734], [-1.938, 2.679, 7.732], [-3.89, 5.472, 9.5], [-1.917, 6.734, 9.489], [-5.762, 6.861, 9.667], [-0.025, 5.372, 9.651], [-7.659, 5.477, 9.688], [1.878, 6.75, 9.682], [-3.854, 4.146, 11.388], [-1.939, 8.047, 11.379], [-5.72, 8.249, 11.588], [-0.067, 3.999, 11.573], [-3.752, 9.565, 11.623], [-2.025, 2.663, 11.61], [-4.032, 5.876, 13.434], [-1.863, 6.444, 13.475], [-4.922, 3.46, 13.692], [-5.632, 7.769, 13.885], [-0.188, 4.587, 13.842], [-3.535, 10.358, 13.895], [-2.413, 1.902, 13.863], [1.966, 4.781, 15.44], [-0.177, 2.118, 15.36], [-3.327, 8.066, 15.466], [-2.528, 4.273, 15.363], [-5.469, 5.671, 15.634], [-0.424, 6.663, 15.682], [-0.94, 8.937, 17.258], [-5.56, 8.009, 17.407], [-0.427, 4.253, 17.392], [-3.689, 10.687, 17.487], [-2.16, 1.798, 17.449], [-2.992, 6.094, 17.493], [1.805, 4.838, 19.225], [-3.254, 8.446, 19.185], [-0.701, 6.645, 19.214], [-0.045, 2.089, 19.34], [-5.208, 5.693, 19.296], [-2.646, 3.888, 19.324], [-0.366, 4.413, 21.292], [-5.474, 8.027, 21.267], [-2.931, 6.222, 21.26], [1.497, 7.037, 21.302], [-3.629, 10.65, 21.276], [-1.075, 8.842, 21.309], [-2.631, 3.924, 23.039], [-0.056, 2.091, 23.02], [-5.206, 5.731, 23.052], [-0.722, 6.617, 23.304], [1.858, 4.802, 23.26], [-3.304, 8.441, 23.289], [-0.416, 4.295, 25.041], [-5.585, 7.926, 25.047], [-3.003, 6.114, 25.021], [1.586, 7.121, 25.016], [-3.566, 10.76, 25.064], [-1.01, 8.956, 25.016], [-2.631, 3.878, 27.089], [-0.096, 2.083, 27.169], [-5.161, 5.718, 27.156], [-0.71, 6.656, 26.942], [1.844, 4.814, 27.02], [-3.319, 8.418, 26.96]]}, "structure_relaxed_in_r2scan": {"lattice_angstrom": [[3.846, 5.44, 0.0], [-7.693, 5.44, 0.0], [-1.258, -1.063, 42.54]], "species": ["Au", "Au", "Au", "Au", "Au", "Au", "Hf", "Hf", "Hf", "Hf", "Hf", "Hf", "Si", "Si", "Si", "Si", "Si", "Si", "Si", "Si", "Hf", "Si", "Si", "Si", "Si", "Si", "Si", "Si", "Si", "Si", "Si", "Si", "Si", "Si", "Si", "Si", "Si", "Si", "Si", "Si", "Si", "Si", "Si", "Si", "Si", "Si", "Si", "Si", "Si", "Si", "Si", "Si", "Si", "Si", "Si", "Si", "Si", "Si", "Si", "Si", "Si", "Si", "Si", "Si", "Si", "Si", "Si", "Si", "Si", "Si", "Si", "Si", "Si", "Si", "Si", "Si", "Si", "Si", "Si", "Si", "Si", "Si", "Si", "Si", "Si", "Si", "Si", "Si", "Si", "Hf", "Si", "Si", "Si", "Si", "Hf", "Hf", "Hf", "Hf", "Hf", "Hf", "Au", "Au", "Au", "Au", "Au", "Au", "Hf", "Hf", "Hf", "Hf", "Hf", "Hf", "Hf", "Hf", "Hf", "Hf", "Hf", "Hf", "Au", "Au", "Au", "Au", "Au", "Au", "Hf", "Hf", "Hf", "Hf", "Hf", "Hf", "Hf", "Hf", "Hf", "Hf", "Hf", "Hf"], "cartesian_positions_angstrom": [[0.854, 5.576, -13.844], [-6.164, 6.172, -13.792], [-1.585, 7.27, -13.779], [-3.776, 4.32, -13.768], [-1.277, 2.647, -13.609], [-4.294, 9.194, -13.597], [-1.854, 4.964, -11.865], [1.139, 3.884, -11.694], [-4.366, 6.872, -11.529], [-2.039, 9.228, -11.848], [0.454, 7.301, -11.478], [3.713, 6.355, -11.605], [-1.207, 2.86, -10.131], [-4.214, 9.364, -10.231], [-3.862, 4.436, -10.148], [-0.291, 5.125, -9.816], [-1.897, 7.055, -10.057], [-6.185, 7.608, -9.681], [-6.03, 5.324, -9.675], [1.987, 5.821, -9.692], [0.114, 6.822, -7.941], [-3.892, 4.147, -7.805], [-1.766, 2.974, -7.726], [-5.81, 8.219, -7.483], [0.094, 4.214, -7.437], [-3.911, 9.551, -7.832], [-2.069, 8.153, -7.774], [-1.964, 6.844, -5.789], [-5.788, 6.744, -5.717], [-1.829, 1.439, -5.802], [-3.853, 5.421, -5.815], [-0.002, -0.043, -5.824], [0.035, 5.611, -5.565], [-3.846, 4.08, -3.846], [-3.846, 9.519, -3.846], [0.0, 4.08, -3.846], [-1.923, 8.159, -3.846], [1.923, 2.72, -3.846], [-1.923, 2.72, -3.846], [-1.923, 6.8, -1.923], [-5.77, 6.8, -1.923], [-1.923, 1.36, -1.923], [-3.846, 5.44, -1.923], [0.0, 0.0, -1.923], [0.0, 5.44, -1.923], [-3.846, 4.08, 0.0], [-3.846, 9.519, 0.0], [0.0, 4.08, 0.0], [-1.923, 8.159, 0.0], [1.923, 2.72, 0.0], [-1.923, 2.72, 0.0], [-1.923, 6.8, 1.923], [-5.77, 6.8, 1.923], [-1.923, 1.36, 1.923], [-3.846, 5.44, 1.923], [0.0, 0.0, 1.923], [0.0, 5.44, 1.923], [-3.846, 4.08, 3.846], [-3.846, 9.519, 3.846], [0.0, 4.08, 3.846], [-1.923, 8.159, 3.846], [1.923, 2.72, 3.846], [-1.923, 2.72, 3.846], [-1.919, 6.79, 5.745], [-5.759, 6.812, 5.787], [-1.92, 1.353, 5.779], [-3.844, 5.439, 5.751], [0.01, 0.002, 5.784], [0.002, 5.424, 5.783], [-3.834, 4.055, 7.644], [-1.92, 8.168, 7.639], [0.003, 4.049, 7.706], [1.947, 2.738, 7.721], [-3.825, 9.553, 7.735], [-1.919, 2.677, 7.73], [-3.871, 5.471, 9.505], [-1.893, 6.728, 9.481], [-5.739, 6.862, 9.672], [0.005, 5.379, 9.642], [-7.633, 5.476, 9.681], [1.911, 6.75, 9.672], [-3.824, 4.147, 11.384], [-1.895, 8.042, 11.356], [-5.684, 8.25, 11.599], [-0.028, 4.021, 11.576], [-3.708, 9.567, 11.617], [-1.988, 2.674, 11.592], [-4.023, 5.879, 13.415], [-1.86, 6.48, 13.48], [-4.954, 3.499, 13.671], [-5.571, 7.831, 13.923], [-0.184, 4.621, 13.85], [-3.569, 10.296, 13.908], [-2.39, 1.987, 13.858], [1.969, 4.778, 15.493], [-0.195, 2.117, 15.374], [-3.268, 8.031, 15.549], [-2.499, 4.366, 15.396], [-5.462, 5.734, 15.636], [-0.406, 6.666, 15.679], [-0.898, 8.973, 17.122], [-5.601, 8.009, 17.41], [-0.418, 4.233, 17.405], [-3.669, 10.711, 17.51], [-2.157, 1.834, 17.469], [-3.074, 6.053, 17.613], [1.816, 4.839, 19.177], [-3.266, 8.442, 19.146], [-0.711, 6.661, 19.146], [-0.071, 2.101, 19.335], [-5.249, 5.663, 19.32], [-2.671, 3.886, 19.321], [-0.368, 4.435, 21.285], [-5.482, 8.04, 21.267], [-2.935, 6.225, 21.27], [1.473, 7.029, 21.31], [-3.663, 10.638, 21.309], [-1.099, 8.811, 21.336], [-2.626, 3.918, 23.007], [-0.056, 2.108, 22.979], [-5.212, 5.731, 22.983], [-0.755, 6.598, 23.36], [1.826, 4.774, 23.308], [-3.342, 8.43, 23.343], [-0.444, 4.271, 25.045], [-5.616, 7.911, 25.043], [-3.045, 6.087, 25.003], [1.574, 7.118, 24.979], [-3.573, 10.767, 25.048], [-1.026, 8.959, 24.992], [-2.674, 3.859, 27.11], [-0.117, 2.063, 27.209], [-5.189, 5.72, 27.209], [-0.729, 6.646, 26.908], [1.83, 4.826, 27.03], [-3.335, 8.408, 26.946]]}}, {"contact_face": "(001)", "contact_strains_percent": [5.5, -4.9], "area_angstrom2": 83.7, "formula": "Au24Hf50Si105", "electron_barrier_eV": 0.46, "hole_barrier_eV": 0.66, "interface_energy_J_per_m2": 0.52, "rough_electron_barriers_at_the_semiconductors_upper_and_lower_faces_from_the_field_in_its_middle_eV": [0.35, 0.56], "k_mesh": [4, 2, 1], "largest_force_eV_per_angstrom": 0.082, "relaxation_settled": true, "thickest_mixed_layer_angstrom": 1.4, "contact_atoms": 74, "contact_atoms_over_3.6_angstrom_from_the_semiconductors": 48, "structure_from_the_learned_potential": {"lattice_angstrom": [[3.846, 5.44, 0.0], [-11.539, 5.44, 0.0], [-4.657, -1.235, 42.585]], "species": ["Au", "Au", "Au", "Au", "Au", "Au", "Au", "Au", "Hf", "Hf", "Hf", "Hf", "Hf", "Hf", "Hf", "Hf", "Si", "Si", "Si", "Si", "Si", "Si", "Si", "Si", "Si", "Hf", "Si", "Si", "Si", "Si", "Si", "Si", "Si", "Si", "Si", "Si", "Si", "Si", "Si", "Si", "Si", "Si", "Si", "Si", "Si", "Si", "Si", "Si", "Si", "Si", "Si", "Si", "Si", "Si", "Si", "Si", "Si", "Si", "Si", "Si", "Si", "Si", "Si", "Si", "Si", "Si", "Si", "Si", "Si", "Si", "Si", "Si", "Si", "Si", "Si", "Si", "Si", "Si", "Si", "Si", "Si", "Si", "Si", "Si", "Si", "Si", "Si", "Si", "Si", "Si", "Si", "Si", "Si", "Si", "Si", "Si", "Si", "Si", "Si", "Si", "Si", "Si", "Si", "Si", "Si", "Si", "Si", "Si", "Si", "Si", "Si", "Si", "Si", "Si", "Hf", "Si", "Si", "Si", "Si", "Si", "Si", "Si", "Si", "Hf", "Hf", "Hf", "Hf", "Hf", "Hf", "Hf", "Hf", "Au", "Au", "Au", "Au", "Au", "Au", "Au", "Au", "Hf", "Hf", "Hf", "Hf", "Hf", "Hf", "Hf", "Hf", "Hf", "Hf", "Hf", "Hf", "Hf", "Hf", "Hf", "Hf", "Au", "Au", "Au", "Au", "Au", "Au", "Au", "Au", "Hf", "Hf", "Hf", "Hf", "Hf", "Hf", "Hf", "Hf", "Hf", "Hf", "Hf", "Hf", "Hf", "Hf", "Hf", "Hf"], "cartesian_positions_angstrom": [[-8.63, 8.292, -15.797], [-2.155, 7.372, -15.754], [-1.77, 2.514, -15.674], [0.216, 5.636, -15.656], [-4.515, 9.25, -15.587], [-10.716, 5.771, -15.648], [-4.204, 4.21, -15.497], [-6.615, 6.235, -15.381], [0.747, 3.391, -14.307], [-4.129, 6.461, -13.931], [-6.625, 8.897, -13.72], [-4.131, 1.978, -13.569], [-1.101, 0.836, -13.56], [-1.838, 4.492, -13.467], [-6.561, 3.936, -13.386], [-9.097, 6.551, -13.377], [-6.503, 6.478, -12.693], [2.546, 3.733, -12.338], [0.522, 5.18, -12.18], [-2.368, 6.941, -11.953], [-4.135, 4.261, -11.903], [-4.738, 7.804, -11.673], [-2.36, 2.542, -11.666], [-10.956, 5.233, -11.678], [-8.531, 4.661, -11.603], [0.247, 2.582, -11.366], [0.08, 5.334, -9.732], [-1.989, 6.508, -9.672], [-5.656, 6.731, -9.689], [-3.919, 5.153, -9.657], [-7.773, 5.597, -9.587], [-1.948, 1.43, -9.552], [-9.535, 7.127, -9.515], [0.123, 0.25, -9.453], [-1.988, 8.039, -7.8], [-5.742, 8.162, -7.775], [-7.675, 4.089, -7.755], [0.017, 4.103, -7.694], [-7.625, 9.589, -7.662], [-3.919, 3.948, -7.681], [-1.92, 2.743, -7.631], [1.974, 2.85, -7.553], [-5.765, 6.817, -5.804], [-1.972, 6.78, -5.795], [-9.561, 6.811, -5.739], [-1.911, 1.352, -5.748], [-7.664, 5.421, -5.789], [-3.886, 5.402, -5.8], [-11.492, 5.48, -5.737], [-0.018, 5.467, -5.773], [-7.693, 4.08, -3.846], [-3.846, 4.08, -3.846], [-7.693, 9.519, -3.846], [0.0, 4.08, -3.846], [-5.77, 8.159, -3.846], [-5.77, 2.72, -3.846], [-9.616, 8.159, -3.846], [-1.923, 2.72, -3.846], [-5.77, 6.8, -1.923], [-1.923, 6.8, -1.923], [-9.616, 6.8, -1.923], [-1.923, 1.36, -1.923], [-7.693, 5.44, -1.923], [-3.846, 5.44, -1.923], [-11.539, 5.44, -1.923], [0.0, 5.44, -1.923], [-7.693, 4.08, 0.0], [-3.846, 4.08, 0.0], [-7.693, 9.519, 0.0], [0.0, 4.08, 0.0], [-5.77, 8.159, 0.0], [-5.77, 2.72, 0.0], [-9.616, 8.159, 0.0], [-1.923, 2.72, 0.0], [-5.77, 6.8, 1.923], [-1.923, 6.8, 1.923], [-9.616, 6.8, 1.923], [-1.923, 1.36, 1.923], [-7.693, 5.44, 1.923], [-3.846, 5.44, 1.923], [-11.539, 5.44, 1.923], [0.0, 5.44, 1.923], [-7.693, 4.08, 3.846], [-3.846, 4.08, 3.846], [-7.693, 9.519, 3.846], [0.0, 4.08, 3.846], [-5.77, 8.159, 3.846], [-5.77, 2.72, 3.846], [-9.616, 8.159, 3.846], [-1.923, 2.72, 3.846], [-5.813, 6.777, 5.785], [-1.912, 6.764, 5.725], [-9.611, 6.844, 5.791], [-1.911, 1.352, 5.786], [-7.735, 5.437, 5.733], [-3.861, 5.448, 5.763], [-11.509, 5.455, 5.8], [0.013, 5.421, 5.792], [-7.734, 3.959, 7.537], [-5.771, 2.705, 7.598], [1.953, 2.8, 7.704], [-3.846, 4.051, 7.646], [-1.92, 2.722, 7.705], [-0.007, 4.096, 7.759], [-5.831, 8.112, 7.763], [-7.675, 9.603, 7.808], [-7.808, 5.285, 9.404], [-1.938, 6.819, 9.507], [-9.519, 6.908, 9.614], [-3.814, 5.374, 9.579], [-5.837, 6.557, 9.625], [-0.038, 5.453, 9.704], [-2.0, 1.446, 9.677], [0.013, 0.232, 9.712], [-6.215, 9.01, 10.758], [-1.876, 8.109, 11.452], [-7.625, 4.077, 11.452], [-3.854, 4.272, 11.66], [-8.964, 7.881, 11.717], [-2.044, 2.412, 11.842], [-0.277, 4.74, 11.966], [-6.703, 6.597, 11.963], [-11.266, 5.407, 12.172], [-4.233, 7.259, 12.888], [-8.893, 5.558, 13.377], [0.219, 2.332, 13.394], [-0.305, 7.182, 13.448], [1.887, 5.078, 13.56], [-5.896, 4.521, 13.513], [-7.226, 8.53, 13.669], [-2.308, 4.545, 13.79], [-4.842, 8.824, 15.244], [-2.508, 7.061, 15.154], [-1.925, 1.962, 15.406], [-11.086, 5.517, 15.359], [-9.31, 7.917, 15.454], [-6.947, 6.133, 15.558], [-0.052, 4.385, 15.514], [-4.308, 3.729, 15.671], [-9.008, 5.668, 17.359], [0.161, 2.222, 17.401], [-2.181, 4.309, 17.325], [-4.562, 6.341, 17.059], [-7.0, 8.475, 17.209], [2.126, 4.973, 17.248], [-0.34, 6.896, 17.242], [-6.617, 3.644, 17.243], [-6.686, 6.05, 19.205], [-9.14, 8.07, 19.312], [-0.047, 4.641, 19.349], [-2.532, 6.664, 19.286], [-4.881, 8.686, 19.296], [-11.172, 5.279, 19.372], [-2.037, 1.884, 19.312], [-4.404, 3.955, 19.208], [-4.644, 6.276, 21.31], [-7.01, 8.283, 21.256], [2.055, 4.963, 21.319], [-0.342, 7.054, 21.133], [-6.521, 3.666, 21.095], [-8.888, 5.684, 21.001], [0.155, 2.285, 21.117], [-2.274, 4.271, 21.164], [-6.877, 5.932, 23.086], [-9.22, 7.973, 23.015], [-0.124, 4.612, 23.11], [-2.431, 6.688, 23.073], [-4.82, 8.749, 23.028], [-11.054, 5.315, 22.974], [-2.005, 1.909, 23.073], [-4.419, 3.92, 23.113], [-4.642, 6.386, 24.948], [-7.042, 8.375, 25.026], [2.166, 4.9, 25.015], [-0.327, 6.984, 25.126], [-6.61, 3.635, 25.233], [-9.063, 5.587, 25.176], [0.242, 2.219, 25.064], [-2.249, 4.237, 25.194]]}, "structure_relaxed_in_r2scan": {"lattice_angstrom": [[3.846, 5.44, 0.0], [-11.539, 5.44, 0.0], [-4.675, -1.328, 42.64]], "species": ["Au", "Au", "Au", "Au", "Au", "Au", "Au", "Au", "Hf", "Hf", "Hf", "Hf", "Hf", "Hf", "Hf", "Hf", "Si", "Si", "Si", "Si", "Si", "Si", "Si", "Si", "Si", "Hf", "Si", "Si", "Si", "Si", "Si", "Si", "Si", "Si", "Si", "Si", "Si", "Si", "Si", "Si", "Si", "Si", "Si", "Si", "Si", "Si", "Si", "Si", "Si", "Si", "Si", "Si", "Si", "Si", "Si", "Si", "Si", "Si", "Si", "Si", "Si", "Si", "Si", "Si", "Si", "Si", "Si", "Si", "Si", "Si", "Si", "Si", "Si", "Si", "Si", "Si", "Si", "Si", "Si", "Si", "Si", "Si", "Si", "Si", "Si", "Si", "Si", "Si", "Si", "Si", "Si", "Si", "Si", "Si", "Si", "Si", "Si", "Si", "Si", "Si", "Si", "Si", "Si", "Si", "Si", "Si", "Si", "Si", "Si", "Si", "Si", "Si", "Si", "Si", "Hf", "Si", "Si", "Si", "Si", "Si", "Si", "Si", "Si", "Hf", "Hf", "Hf", "Hf", "Hf", "Hf", "Hf", "Hf", "Au", "Au", "Au", "Au", "Au", "Au", "Au", "Au", "Hf", "Hf", "Hf", "Hf", "Hf", "Hf", "Hf", "Hf", "Hf", "Hf", "Hf", "Hf", "Hf", "Hf", "Hf", "Hf", "Au", "Au", "Au", "Au", "Au", "Au", "Au", "Au", "Hf", "Hf", "Hf", "Hf", "Hf", "Hf", "Hf", "Hf", "Hf", "Hf", "Hf", "Hf", "Hf", "Hf", "Hf", "Hf"], "cartesian_positions_angstrom": [[-8.578, 8.346, -15.703], [-2.196, 7.466, -15.856], [-1.753, 2.557, -15.715], [0.135, 5.68, -15.711], [-4.506, 9.439, -15.757], [-10.685, 5.958, -15.75], [-4.208, 4.195, -15.476], [-6.537, 6.342, -15.389], [0.748, 3.494, -14.317], [-4.044, 6.429, -13.966], [-6.442, 8.913, -13.701], [-4.195, 1.957, -13.604], [-1.044, 0.902, -13.611], [-1.831, 4.353, -13.338], [-6.665, 3.886, -13.474], [-9.141, 6.599, -13.354], [-6.521, 6.432, -12.796], [2.6, 3.797, -12.399], [0.555, 5.251, -12.199], [-2.37, 6.992, -11.914], [-4.149, 4.213, -11.891], [-4.778, 7.741, -11.699], [-2.408, 2.388, -11.639], [-10.976, 5.261, -11.698], [-8.553, 4.629, -11.626], [0.227, 2.624, -11.398], [0.077, 5.28, -9.714], [-1.986, 6.49, -9.649], [-5.654, 6.722, -9.68], [-3.927, 5.128, -9.642], [-7.788, 5.584, -9.608], [-1.964, 1.38, -9.511], [-9.536, 7.134, -9.542], [0.132, 0.233, -9.459], [-2.0, 8.028, -7.788], [-5.748, 8.153, -7.763], [-7.685, 4.089, -7.756], [0.004, 4.07, -7.673], [-7.631, 9.583, -7.659], [-3.926, 3.931, -7.663], [-1.934, 2.718, -7.619], [1.972, 2.832, -7.56], [-5.77, 6.813, -5.8], [-1.978, 6.779, -5.788], [-9.566, 6.81, -5.738], [-1.916, 1.338, -5.739], [-7.67, 5.415, -5.791], [-3.892, 5.396, -5.795], [-11.493, 5.472, -5.739], [-0.028, 5.459, -5.772], [-7.693, 4.08, -3.846], [-3.846, 4.08, -3.846], [-7.693, 9.519, -3.846], [0.0, 4.08, -3.846], [-5.77, 8.159, -3.846], [-5.77, 2.72, -3.846], [-9.616, 8.159, -3.846], [-1.923, 2.72, -3.846], [-5.77, 6.8, -1.923], [-1.923, 6.8, -1.923], [-9.616, 6.8, -1.923], [-1.923, 1.36, -1.923], [-7.693, 5.44, -1.923], [-3.846, 5.44, -1.923], [-11.539, 5.44, -1.923], [0.0, 5.44, -1.923], [-7.693, 4.08, 0.0], [-3.846, 4.08, 0.0], [-7.693, 9.519, 0.0], [0.0, 4.08, 0.0], [-5.77, 8.159, 0.0], [-5.77, 2.72, 0.0], [-9.616, 8.159, 0.0], [-1.923, 2.72, 0.0], [-5.77, 6.8, 1.923], [-1.923, 6.8, 1.923], [-9.616, 6.8, 1.923], [-1.923, 1.36, 1.923], [-7.693, 5.44, 1.923], [-3.846, 5.44, 1.923], [-11.539, 5.44, 1.923], [0.0, 5.44, 1.923], [-7.693, 4.08, 3.846], [-3.846, 4.08, 3.846], [-7.693, 9.519, 3.846], [0.0, 4.08, 3.846], [-5.77, 8.159, 3.846], [-5.77, 2.72, 3.846], [-9.616, 8.159, 3.846], [-1.923, 2.72, 3.846], [-5.808, 6.772, 5.783], [-1.915, 6.758, 5.719], [-9.602, 6.848, 5.79], [-1.906, 1.347, 5.784], [-7.733, 5.434, 5.725], [-3.86, 5.435, 5.756], [-11.5, 5.45, 5.804], [0.014, 5.416, 5.786], [-7.735, 3.962, 7.532], [-5.783, 2.682, 7.597], [1.97, 2.802, 7.704], [-3.853, 4.028, 7.623], [-1.914, 2.71, 7.699], [0.0, 4.086, 7.739], [-5.819, 8.095, 7.758], [-7.657, 9.604, 7.816], [-7.769, 5.297, 9.387], [-1.959, 6.759, 9.48], [-9.491, 6.921, 9.626], [-3.816, 5.287, 9.576], [-5.8, 6.553, 9.656], [-0.025, 5.438, 9.673], [-1.984, 1.445, 9.687], [0.033, 0.238, 9.739], [-6.182, 9.036, 10.788], [-1.934, 7.981, 11.466], [-7.586, 4.164, 11.462], [-3.867, 4.037, 11.598], [-8.94, 7.914, 11.728], [-2.047, 2.333, 11.891], [-0.28, 4.83, 11.953], [-6.532, 6.615, 12.041], [-11.191, 5.462, 12.228], [-4.159, 7.488, 13.058], [-8.817, 5.577, 13.424], [0.282, 2.406, 13.419], [-0.363, 7.149, 13.51], [1.898, 5.158, 13.529], [-5.804, 4.534, 13.464], [-7.275, 8.592, 13.65], [-2.34, 4.509, 13.703], [-4.9, 8.847, 15.39], [-2.51, 6.954, 15.277], [-1.922, 1.981, 15.429], [-11.084, 5.618, 15.323], [-9.298, 7.988, 15.547], [-6.93, 6.126, 15.573], [-0.067, 4.46, 15.48], [-4.324, 3.82, 15.684], [-9.022, 5.698, 17.351], [0.134, 2.264, 17.383], [-2.186, 4.357, 17.31], [-4.584, 6.387, 17.14], [-7.034, 8.484, 17.209], [2.107, 5.03, 17.198], [-0.341, 6.981, 17.261], [-6.607, 3.668, 17.275], [-6.714, 6.085, 19.255], [-9.156, 8.105, 19.309], [-0.04, 4.695, 19.351], [-2.535, 6.713, 19.355], [-4.927, 8.726, 19.33], [-11.206, 5.304, 19.383], [-2.045, 1.925, 19.343], [-4.391, 4.003, 19.254], [-4.672, 6.247, 21.381], [-7.04, 8.272, 21.338], [2.036, 4.947, 21.371], [-0.348, 7.057, 21.206], [-6.529, 3.73, 21.06], [-8.913, 5.742, 20.984], [0.149, 2.351, 21.095], [-2.272, 4.337, 21.175], [-6.916, 5.934, 23.12], [-9.256, 7.995, 23.05], [-0.124, 4.632, 23.149], [-2.449, 6.682, 23.114], [-4.823, 8.755, 23.006], [-11.063, 5.346, 22.962], [-1.992, 1.944, 23.074], [-4.45, 3.922, 23.108], [-4.662, 6.374, 24.983], [-7.02, 8.392, 25.028], [2.197, 4.963, 25.051], [-0.309, 6.995, 25.174], [-6.665, 3.614, 25.282], [-9.1, 5.584, 25.214], [0.19, 2.256, 25.131], [-2.28, 4.246, 25.244]]}}], "notes_on_the_results": {"notes": ["at electron barriers under 0.11 eV the Fermi level is inside r²SCAN's own conduction band, whose electrons may hold the barrier up", "in 1 of its 2 cells the two crystals have mixed, so the interface isn't abrupt: the barrier there is that of the mixed layer found, and not of the contact's own crystal and face, and the interface energy includes the heat of that reaction, as far as this thin cell and short search let it go", "the search could add or remove atoms at the chemical potentials given, as if from a reservoir, and the interface energy includes what that gained; had the two crystals been their only source, with pure elements left over, the same cells would give 0.66 J/m², or less if those elements reacted in turn"]}, "run_times": ["structure search with the learned potential PET-MAD, 2 runs (136 to 179 atoms): 597 to 710 s each on 16 vCPUs (AMD EPYC, Intel Xeon).", "r²SCAN relaxation in our DFT code, 2 runs (136 to 179 atoms): 185 to 421 s each on 16 vCPUs (AMD EPYC).", "r²SCAN single point in our DFT code (136 atoms): 914 s on 16 vCPUs (AMD EPYC).", "r²SCAN single point in our DFT code (179 atoms): 200 s on 16 vCPUs (AMD EPYC)."]}